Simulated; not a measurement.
{"step": "SiHN(CH3)2* → N(CH3)2* + SiH*", "face": "tetragonal MoSi₂(110)", "about": "Part of a network of reactions for the thermal atomic layer deposition of MoSi2 on itself. The slab was cut from the crystal at rev-vdW-DF2's lattice (a = 3.215, c = 7.867 Å), and is 6.8 Å thick, with its lowest 50% of atoms held and Mo and Si outermost. In rev-vdW-DF2 its surface energy is 8% above that of the lowest face that was tried, (112), at chemical potentials midway between those of the film's equilibria with its two neighbouring solids. In rev-vdW-DF2's tests of this slab with Cl, CO and an adatom, a finer k-mesh than the energies' moved an energy of adsorption by up to 0.005 eV (0.2%), a wider cell (where the site was the same) by 0.007 eV (0.3%), and more held layers by 0.04 eV (2.1%), where the percentages are of those energies' mean size. The film is taken to be this form of the crystal, though it may grow in another, or be amorphous.", "method": "Plane-wave PAW DFT in our DFT code. rev-vdW-DF2 made the structures and vibrations, from starts that learned potentials proposed, and r²SCAN+rVV10, optB88-vdW and RPBE are single points on those structures. optB88-vdW is close kin to rev-vdW-DF2, so their agreement shows little, and RPBE has no dispersion, so it binds large fragments too weakly. A star marks what is adsorbed. Each fragment is alone in its cell on a clean face, where a film that grows is crowded and rough. Energies are electronic, with no zero-point energy unless they say so. The slab is Mo28Si56, with its lowest 42 atoms held, in a cell of 1.25 nm² by 25 Å, with a dipole correction. Its k-mesh is 2×2 shifted for structures and 3×3 for energies, which are extrapolated from a Gaussian smearing of 0.2 eV. Each energy had a search for lower electronic states. rev-vdW-DF2's also tested for a magnet, and the other methods have spin only where it found one. Wavenumbers are with the slab held still, so by the reduced mass the stretch of a bond to one of its atoms is too low, by up to about half where that atom is much the lighter. Reactants and products are each at their lowest found, and apart, from runs that aren't among those timed here. Atoms count as bonded within 1.22 times the sum of their covalent radii plus 0.1 Å, and hollows of different stacking aren't told apart.", "search": "The learned potential PET-MAD began 18 scans and 40 guesses with the bonds half made, and refined the lowest, which it also tried at 24 other places. Another learned potential climbed from 32 copies of the lowest tops. DFT tried 4 of the lowest paths, and a lower one may exist. Moves between sites and conformers are taken to be faster than the step. One calculator jumped between all these structures, which is the likely cause of any warning on its trajectory's energy.", "known_errors": ["Against 15 barriers of small molecules on Ru, Rh, Ir and NiAl, derived from measurements (three are those of functionals that match molecular beams, one of them RPBE), the mean absolute error was 0.41 eV (46% of the mean size) in rev-vdW-DF2, 0.50 (55%) in r²SCAN+rVV10, 0.35 (39%) in optB88-vdW and 0.16 (18%) in RPBE. On average rev-vdW-DF2 put the 7 from the gas 0.56 eV (77%) too low, the 5 splittings on the surface 0.29 eV (31%) too low and the 3 recombinations 0.28 eV (22%) too high. In rev-vdW-DF2, 29 differences between them of over 0.2 eV (0.87 on average) were 58% off, and 86% had the right sign. So rev-vdW-DF2 missed our pass mark (0.2 eV and 25%, with differences under 50% off and 85% right in sign). RPBE met it. Trends between faces are barely tested. No measured case had a halogen, a precursor or a large ligand, or was on Mo or a silicide.", "A random 162 steps were searched again on PET-MAD alone, about three times as hard and from another seed. In rev-vdW-DF2 its top was over 0.1 eV lower (about 14% of a typical barrier) in 24, and that much higher in 11. Only 10 of the lower ones were converged saddles that lead to the products, and those were at most 0.5 eV lower.", "As a test of the program alone, VASP made r²SCAN+rVV10 single points on the same structures for 1099 steps of smaller fragments without spin. Its barriers differed from our DFT code's by a mean 0.004 eV (0.6% of their mean size), and by at most 0.03."], "outcome": "The top is a saddle that was converged on DFT's forces, with a negative curvature along its mode. DFT relaxations from its two sides gave the structures before and after it. Those could stop at 0.05 eV/Å, so either may be a shelf and no true minimum.", "top_above_the_reactants_eV": {"rev-vdW-DF2": 0.63, "r²SCAN+rVV10": 0.74, "optB88-vdW": 0.65, "RPBE": 0.67, "range": "0.11 eV, 16% of their mean size (0.11 eV without RPBE)"}, "reaction_energy_eV": {"rev-vdW-DF2": 0.12, "r²SCAN+rVV10": 0.2, "optB88-vdW": 0.12, "RPBE": 0.03, "range": "0.17 eV, 145% of their mean size (0.08 eV without RPBE)", "signs": "too near zero to tell"}, "rates": {"about": "By transition-state theory, at kT/h over the highest in free energy of the top and the two sides, with no tunnelling, diffusion or count of equivalent paths. Where two fragments meet, a constant is per site, and is to be multiplied by both coverages. The adsorbate's atoms vibrate harmonically on a rigid slab, with imaginary modes and those under 50 cm⁻¹ raised to that, which understates the entropy of what is loosely bound.", "°C": [200, 300, 400], "forward": {"rev-vdW-DF2_zero_point_change_to_the_top_eV": -0.07, "rev-vdW-DF2_prefactor_over_the_top_at_300_°C_per_s": "2.3e+13", "log10_rate_constant_per_s": {"rev-vdW-DF2": [7.3, 8.4, 9.2], "r²SCAN+rVV10": [6.1, 7.5, 8.4], "optB88-vdW": [7.1, 8.3, 9.1], "RPBE": [6.9, 8.1, 8.9], "range": [1.2, 0.9, 0.8], "range_without_RPBE": [1.2, 0.9, 0.8]}}, "backward": {"rev-vdW-DF2_zero_point_change_to_the_top_eV": 0.0, "rev-vdW-DF2_prefactor_over_the_top_at_300_°C_per_s": "6.6e+11", "log10_rate_constant_per_s": {"rev-vdW-DF2": [6.3, 7.3, 7.9], "r²SCAN+rVV10": [6.0, 7.0, 7.7], "optB88-vdW": [6.2, 7.2, 7.8], "RPBE": [5.0, 6.2, 7.0], "range": [1.3, 1.1, 0.9], "range_without_RPBE": [0.3, 0.3, 0.2]}}}, "in_rev-vdW-DF2": {"apart": {"SiHN(CH3)2*": "N to 1 Mo; Si to 1 Mo and 2 Si", "N(CH3)2*": "N to 1 Mo", "SiH*": "Si to 2 Mo and 2 Si"}, "along_the_path": {"before": {"eV_against_the_top_on_the_structures_mesh": -0.64, "parting_N5–Si10_Å": 1.84, "bonded": "N to 1 Mo; Si to 1 Mo and 2 Si"}, "top": {"eV_against_the_top_on_the_structures_mesh": 0.0, "parting_N5–Si10_Å": 2.63, "bonded": "N to 1 Mo; Si to 2 Mo and 2 Si"}, "after": {"eV_against_the_top_on_the_structures_mesh": -0.09, "parting_N5–Si10_Å": 3.28, "bonded": "N to 1 Mo; Si to 1 Mo and 2 Si"}}, "at_the_top": {"bonds_to_the_slab_Å": {"N5–Mo(s)": [2.09], "Si10–Si(s)": [2.26, 2.26], "Si10–Mo(s)": [2.81, 2.88]}, "own_bonds_Å": {"C1–N5": 1.45, "N5–C6": 1.45, "Si10–H11": 1.5}, "bader_charge_e": -0.56, "bader_charges_e": {"C1": 0.33, "N5": -1.06, "C6": 0.33, "Si10": 0.45}, "work_function_eV": {"clean": 4.45, "with_it": 4.11}, "d_band_centre_of_the_bonded_atoms_when_clean_eV": -0.11, "largest_move_of_a_slab_atom_Å": 0.22, "wavenumbers_cm-1": "123i 54 90 123 175 200 268 277 281 286 362 437 526 601 920 1025 1048 1075 1143 1186 1373 1390 1405 1415 1427 1429 2093 2816 2823 2906 2909 2947 2955", "structure_Å": "C1 0.00 0.00 2.97; H2 0.18 0.28 4.03; H3 -0.78 0.66 2.57; H4 -0.41 -1.03 2.96; N5 1.22 0.08 2.19; C6 2.37 -0.36 2.95; H7 2.30 -0.06 4.01; H8 3.30 0.06 2.54; H9 2.47 -1.47 2.91; Si10 1.68 2.62 1.70; H11 1.66 2.57 3.19; Mo(s) 1.23 0.25 0.11; Si(s) 3.13 2.26 0.00; Si(s) 0.20 2.83 0.00; Mo(s) 2.10 4.77 -0.06"}}, "run_times": ["a search for a fragment's poses with the learned potential PET-MAD (95 atoms): 390 s on 16 vCPUs (AMD EPYC).", "a search for a step's saddles with the learned potential PET-MAD (95 atoms): 1,697 s on 16 vCPUs (Intel Xeon).", "rev-vdW-DF2 search for a saddle and its ends in our DFT code, with the learned potential PET-MAD choosing the steps, 2 runs (95 atoms): 592 to 639 s each on 16 vCPUs (AMD EPYC, Intel Xeon).", "rev-vdW-DF2 relaxation of a slab in our DFT code (84 atoms): 23 s on 16 vCPUs (AMD EPYC).", "rev-vdW-DF2 single point on a slab in our DFT code, with a search for lower electronic states, 3 runs (84 to 95 atoms): 23 to 370 s each on 16 vCPUs (AMD EPYC).", "r²SCAN+rVV10 single point on a slab in our DFT code, with a search for lower electronic states, 2 runs (84 to 95 atoms): 89 to 292 s each on 16 vCPUs (AMD EPYC, Intel Xeon).", "optB88-vdW single point on a slab in our DFT code, with a search for lower electronic states, 2 runs (84 to 95 atoms): 34 to 51 s each on 16 vCPUs (AMD EPYC).", "RPBE single point on a slab in our DFT code, with a search for lower electronic states, 2 runs (84 to 95 atoms): 37 to 57 s each on 16 vCPUs (AMD EPYC, Intel Xeon).", "searches for saddles and their ends with a learned potential, and not DFT (95 atoms): 26 s on one shared H100.", "rev-vdW-DF2 force constants of an adsorbate by finite differences in our DFT code, 2 runs (95 atoms): 429 to 700 s each on 16 vCPUs (AMD EPYC, Intel Xeon)."]}